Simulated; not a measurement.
{"material": "amorphous SiO₂/largely crystalline HfO₂ with an oxide layer of 50% Be and 50% Ge", "family": "dipole layers between amorphous silica and largely crystalline hafnia", "design": {"dopant": "Be", "codopant": "Ge", "share": 50}, "added_cations_1e14_per_cm2": {"Be": 3.63, "Ge": 3.63}, "method": "Learned potentials made this structure. NEP89 quenched the two films, and PET-MAD relaxed them, and then, with every mass set to 25 u, melted the middle of the stack at 5000 K, held it at 3200 K for 4.5 ps, cooled it to 1400 K in 9 ps and then to 100 K, and relaxed it. r²SCAN at 500 eV (PAW, Γ point, dipole correction) then relaxed it for up to 12 steps, towards 0.12 eV/Å. Atoms tagged 0 stayed where the potentials put them, and those tagged 2 moved as one body. The undoped stacks' and crystalline oxides' values were calculated beforehand in the DFT code, with the same PAW files. A threshold shift is the vacuum step of a blank, which is the same stack with a layer of HfO₂, less this stack's.", "check_against_measurements": "This method missed its check: for six elements, differences between mean shifts were 0.32 V off, where 0.25 was allowed and predicting no change gives 0.44. That supports a large change's direction, and not its size. The other quantities are unchecked. No measured shift was compared for Be. No measured shift was compared for Ge.", "limits": "There is no silicon channel, gate metal or fixed charge, and the layer was put at the interface by hand. The potentials have no explicit long-range electrostatics. PET-MAD's energies favour large dipoles more than r²SCAN's do, so it probably exaggerates differences between layers. The slab's free faces can set its gap. The melt's height is fixed by an assumed volume for each oxide, which the added thickness mostly repeats.", "note": "This is one small glass. Its step scatters from glass to glass by 0.6 to 1.2 V, depending on the layer, so only the mean of many is a prediction. A state's shares are as the DFT code divides it among the atoms, and another division would give other shares.", "zero_of_the_shifts": "The blank only adds HfO₂ to HfO₂, which should shift nothing, yet its vacuum step lies 0.26 ± 0.05 V from that of the stack with no layer, for an unknown cause. So the zero of these shifts is unsure by about that much, and those from the blank were mostly more negative than the measured ones.", "threshold_shift_of_all_cells_V": {"mean": 0.158, "standard_error": 0.072, "cells": 126, "mean_from_the_stack_with_no_layer": 0.423}, "r2SCAN": {"vacuum_step_hafnia_less_silica_eV": -0.808, "slab_gap_eV": 4.198, "highest_filled_state_shares": {"O": 0.94, "Si": 0.0, "Hf": 0.06, "Be": 0.0, "Ge": 0.0}, "lowest_empty_state_shares": {"O": 0.57, "Si": 0.04, "Hf": 0.19, "Be": 0.02, "Ge": 0.19}, "threshold_shift_V": -0.717, "largest_force_left_eV_per_angstrom": 0.097, "dopants": {"Be": {"effective_coordination_number": 3.69, "oxygen_bond_angstrom": 1.62, "share_of_its_oxygens_on_Si": 0.75, "share_of_its_oxygens_on_Hf": 0.44}, "Ge": {"effective_coordination_number": 4.03, "oxygen_bond_angstrom": 1.772, "share_of_its_oxygens_on_Si": 0.35, "share_of_its_oxygens_on_Hf": 0.65}}, "Si_O_Si_bridges": 39, "oxygens_on_one_Si": 18, "O_O_bonds": 0}, "structure_from_the_learned_potentials": {"cell_angstrom": [10.5, 10.5, 28.0], "elements": "O Si Si O O O Si O O O O Si O Si Si O Si Si O O O Si Si O O O O O O O O O Si O O O Si Si O O O Si O O O O Si O Si O Si O O O O Si O O Si Si O O Si Si O O Si O Si O O O Hf O O Hf O O Hf O O O Hf Hf Hf O O Hf O O Hf O O Hf O O O Hf O O O O O O Hf Hf O O O O O O O O O O O Hf Hf O O O O O O Hf Hf O O Hf O O Hf Hf Hf O O O O Hf O Hf Hf Hf O Be O O Ge Be Ge O O Ge Be Ge O O O Be O O O O", "tags": "11011110011110101111101110110111100101000000001100000110011111001001000012212211222112212211122211111112211121121222122111212212221122222111122111111111111111111111", "positions_angstrom": [[3.2, 3.775, 10.839], [1.707, 9.386, 9.178], [0.545, 3.571, 8.648], [1.608, 7.102, 12.691], [10.101, 4.13, 9.873], [8.994, 1.8, 9.892], [4.011, 4.097, 12.352], [4.433, 6.752, 5.061], [5.133, 9.379, 5.557], [6.458, 8.178, 14.031], [4.92, 5.462, 9.349], [8.661, 3.375, 10.308], [5.097, 1.011, 17.297], [8.955, 9.348, 6.697], [2.464, 8.3, 11.98], [5.259, 4.156, 5.117], [8.068, 6.903, 11.143], [5.558, 1.545, 15.842], [8.355, 9.878, 10.173], [4.22, 1.818, 9.482], [7.009, 5.836, 11.821], [8.358, 6.497, 7.951], [1.756, 0.665, 12.682], [8.343, 3.57, 11.89], [4.855, 5.87, 14.391], [4.256, 7.725, 7.498], [8.61, 6.665, 9.604], [6.908, 8.104, 11.181], [6.817, 6.023, 7.875], [9.764, 1.141, 17.086], [9.293, 7.287, 12.151], [4.024, 5.67, 11.853], [4.58, 0.29, 9.059], [9.848, 2.943, 7.673], [9.446, 10.3, 7.911], [2.092, 9.616, 12.811], [4.066, 5.213, 5.495], [2.859, 2.314, 10.201], [5.896, 3.523, 7.527], [5.955, 1.586, 5.602], [10.474, 4.151, 5.384], [6.244, 3.152, 5.981], [1.408, 8.662, 7.734], [2.59, 8.597, 5.494], [10.284, 9.016, 5.772], [8.441, 7.936, 7.271], [9.473, 0.306, 9.444], [5.568, 10.083, 10.117], [6.064, 0.06, 6.215], [7.864, 3.404, 5.795], [1.165, 8.214, 6.201], [2.559, 4.74, 5.047], [1.379, 4.453, 7.55], [3.125, 10.125, 8.906], [2.46, 1.317, 11.385], [1.242, 4.994, 5.999], [0.971, 6.608, 6.03], [2.713, 6.23, 9.359], [9.765, 0.58, 13.859], [6.923, 9.714, 10.885], [6.874, 0.038, 12.273], [7.336, 4.032, 9.53], [9.262, 3.897, 6.459], [3.867, 6.323, 8.288], [0.533, 10.405, 9.724], [5.434, 0.229, 7.715], [4.122, 8.143, 5.9], [1.622, 2.509, 9.19], [6.134, 4.733, 8.588], [9.126, 5.378, 7.101], [7.634, 10.082, 6.058], [3.843, 5.244, 7.094], [5.596, 10.045, 18.668], [5.596, 7.699, 21.136], [5.595, 10.422, 20.943], [9.26, 10.264, 18.708], [9.096, 7.698, 21.135], [7.348, 5.212, 22.897], [8.985, 3.935, 14.278], [9.187, 1.967, 14.289], [9.098, 10.422, 20.943], [0.345, 2.771, 22.948], [9.096, 3.919, 22.524], [9.07, 5.123, 18.897], [5.684, 4.583, 15.567], [3.845, 5.213, 22.898], [9.094, 2.448, 21.135], [3.308, 2.461, 17.581], [3.845, 8.021, 22.95], [7.346, 2.771, 22.953], [0.336, 7.363, 17.053], [8.952, 8.991, 16.796], [8.944, 4.008, 16.183], [9.097, 9.168, 22.526], [0.346, 8.02, 22.949], [0.347, 10.463, 22.9], [9.136, 6.445, 17.35], [2.182, 10.123, 18.94], [5.504, 3.557, 12.301], [3.584, 1.291, 19.273], [7.274, 6.457, 19.273], [2.281, 3.761, 18.6], [1.913, 6.245, 17.224], [0.345, 5.213, 22.898], [2.097, 3.918, 22.524], [5.406, 6.915, 12.815], [3.799, 6.093, 19.275], [6.757, 2.612, 16.058], [7.346, 10.461, 22.9], [7.287, 3.946, 18.714], [0.388, 0.765, 19.401], [9.098, 5.172, 20.94], [1.715, 2.759, 16.036], [2.097, 10.421, 20.943], [5.597, 5.173, 20.942], [5.597, 2.448, 21.137], [7.676, 1.097, 18.871], [5.597, 3.919, 22.524], [7.346, 6.584, 21.424], [1.937, 8.436, 10.454], [0.222, 10.458, 15.084], [7.54, 9.06, 19.055], [2.097, 2.447, 21.135], [5.872, 8.846, 17.133], [3.846, 2.772, 22.95], [3.846, 1.332, 21.426], [5.654, 5.182, 18.759], [7.347, 8.02, 22.952], [2.095, 5.172, 20.941], [2.096, 9.168, 22.525], [2.188, 0.559, 17.132], [0.466, 6.161, 19.272], [0.345, 6.583, 21.423], [5.597, 9.169, 22.526], [0.345, 1.332, 21.425], [2.096, 7.699, 21.133], [3.846, 10.462, 22.901], [0.095, 0.664, 12.497], [9.831, 3.431, 18.575], [8.34, 2.612, 17.528], [4.062, 8.182, 12.129], [7.345, 1.333, 21.426], [3.846, 6.584, 21.424], [7.41, 7.745, 17.535], [4.291, 2.513, 15.434], [2.797, 2.656, 14.585], [3.878, 9.136, 18.989], [3.054, 3.756, 13.542], [2.15, 5.462, 18.845], [9.572, 9.174, 15.357], [6.864, 9.813, 13.85], [2.152, 1.365, 14.038], [10.336, 5.274, 13.832], [0.035, 6.908, 13.381], [3.489, 5.376, 10.405], [0.843, 1.239, 16.22], [6.291, 5.963, 16.918], [5.948, 0.378, 14.83], [0.611, 8.9, 18.292], [6.91, 4.242, 12.381], [10.406, 7.812, 14.97], [4.714, 3.988, 17.446], [8.664, 9.854, 14.128], [7.124, 4.512, 14.077]]}, "structure_after_r2SCAN": {"cell_angstrom": [10.5, 10.5, 28.0], "elements": "O Si Si O O O Si O O O O Si O Si Si O Si Si O O O Si Si O O O O O O O O O Si O O O Si Si O O O Si O O O O Si O Si O Si O O O O Si O O Si Si O O Si Si O O Si O Si O O O Hf O O Hf O O Hf O O O Hf Hf Hf O O Hf O O Hf O O Hf O O O Hf O O O O O O Hf Hf O O O O O O O O O O O Hf Hf O O O O O O Hf Hf O O Hf O O Hf Hf Hf O O O O Hf O Hf Hf Hf O Be O O Ge Be Ge O O Ge Be Ge O O O Be O O O O", "tags": "11011110011110101111101110110111100101000000001100000110011111001001000012212211222112212211122211111112211121121222122111212212221122222111122111111111111111111111", "positions_angstrom": [[3.219, 3.812, 10.82], [1.718, 9.43, 9.147], [0.545, 3.571, 8.648], [1.654, 7.139, 12.582], [10.096, 4.134, 9.863], [8.994, 1.8, 9.885], [4.038, 4.148, 12.327], [4.433, 6.752, 5.061], [5.133, 9.379, 5.557], [6.562, 8.199, 13.962], [4.922, 5.471, 9.34], [8.663, 3.373, 10.29], [5.285, 1.108, 17.186], [8.955, 9.348, 6.697], [2.543, 8.348, 11.949], [5.259, 4.156, 5.117], [8.081, 6.95, 11.096], [5.691, 1.635, 15.72], [8.306, 9.885, 10.097], [4.246, 1.879, 9.445], [7.049, 5.86, 11.758], [8.358, 6.497, 7.951], [1.826, 0.693, 12.659], [8.35, 3.57, 11.87], [4.89, 5.908, 14.369], [4.256, 7.725, 7.498], [8.644, 6.675, 9.58], [6.886, 8.114, 11.101], [6.817, 6.023, 7.875], [9.953, 1.228, 16.97], [9.298, 7.396, 12.09], [4.057, 5.717, 11.82], [4.56, 0.338, 9.035], [9.848, 2.943, 7.673], [9.446, 10.3, 7.911], [2.161, 9.647, 12.805], [4.066, 5.213, 5.495], [2.887, 2.349, 10.188], [5.896, 3.523, 7.527], [5.955, 1.586, 5.602], [10.474, 4.151, 5.384], [6.244, 3.152, 5.981], [1.408, 8.662, 7.734], [2.59, 8.597, 5.494], [10.284, 9.016, 5.772], [8.441, 7.936, 7.271], [9.464, 0.305, 9.436], [5.497, 10.101, 10.121], [6.064, 0.06, 6.215], [7.864, 3.404, 5.795], [1.165, 8.214, 6.201], [2.559, 4.74, 5.047], [1.379, 4.453, 7.55], [3.082, 10.243, 8.812], [2.552, 1.323, 11.367], [1.242, 4.994, 5.999], [0.971, 6.608, 6.03], [2.705, 6.242, 9.352], [9.854, 0.621, 13.812], [6.887, 9.725, 10.827], [6.914, 0.044, 12.211], [7.34, 4.026, 9.516], [9.262, 3.897, 6.459], [3.867, 6.323, 8.288], [0.517, 10.394, 9.732], [5.434, 0.229, 7.715], [4.122, 8.143, 5.9], [1.622, 2.518, 9.207], [6.134, 4.733, 8.588], [9.126, 5.378, 7.101], [7.634, 10.082, 6.058], [3.843, 5.244, 7.094], [5.826, 10.162, 18.552], [5.835, 7.809, 21.01], [5.834, 10.532, 20.816], [9.482, 10.367, 18.599], [9.334, 7.809, 21.008], [7.586, 5.323, 22.771], [9.047, 3.981, 14.152], [9.327, 2.023, 14.254], [9.337, 10.532, 20.817], [0.584, 2.882, 22.821], [9.334, 4.03, 22.398], [9.288, 5.214, 18.773], [5.845, 4.679, 15.512], [4.083, 5.323, 22.771], [9.332, 2.558, 21.008], [3.481, 2.56, 17.475], [4.084, 8.131, 22.823], [7.584, 2.881, 22.827], [0.558, 7.462, 16.938], [9.151, 9.084, 16.709], [9.011, 4.158, 16.048], [9.336, 9.279, 22.4], [0.585, 8.131, 22.823], [0.585, 10.574, 22.774], [9.363, 6.553, 17.25], [2.4, 10.214, 18.815], [5.53, 3.605, 12.279], [3.783, 1.402, 19.148], [7.501, 6.55, 19.157], [2.474, 3.884, 18.464], [2.149, 6.379, 17.097], [0.583, 5.324, 22.771], [2.335, 4.029, 22.398], [5.459, 6.931, 12.796], [4.028, 6.198, 19.149], [6.914, 2.675, 15.906], [7.584, 10.572, 22.774], [7.505, 4.033, 18.596], [0.618, 0.868, 19.272], [9.336, 5.283, 20.814], [1.854, 2.855, 15.952], [2.335, 10.532, 20.816], [5.835, 5.283, 20.815], [5.835, 2.558, 21.011], [7.879, 1.192, 18.746], [5.835, 4.03, 22.398], [7.584, 6.694, 21.298], [2.075, 8.512, 10.411], [0.338, 10.48, 14.999], [7.756, 9.148, 18.969], [2.335, 2.557, 21.009], [6.129, 8.992, 17.0], [4.085, 2.882, 22.824], [4.084, 1.443, 21.299], [5.881, 5.272, 18.655], [7.585, 8.131, 22.825], [2.334, 5.283, 20.815], [2.335, 9.279, 22.399], [2.382, 0.635, 16.994], [0.693, 6.268, 19.14], [0.584, 6.693, 21.297], [5.835, 9.279, 22.4], [0.583, 1.443, 21.298], [2.334, 7.809, 21.007], [4.084, 10.573, 22.775], [0.172, 0.701, 12.441], [10.038, 3.536, 18.381], [8.526, 2.708, 17.386], [4.135, 8.226, 12.14], [7.584, 1.443, 21.3], [4.084, 6.694, 21.297], [7.624, 7.846, 17.443], [4.412, 2.597, 15.337], [2.86, 2.734, 14.545], [4.114, 9.25, 18.875], [3.049, 3.816, 13.488], [2.378, 5.584, 18.714], [9.711, 9.223, 15.267], [6.944, 9.843, 13.794], [2.211, 1.416, 14.015], [10.365, 5.313, 13.625], [0.077, 6.966, 13.268], [3.48, 5.402, 10.399], [1.026, 1.298, 16.079], [6.47, 6.078, 16.824], [6.016, 0.456, 14.699], [0.82, 8.998, 18.182], [6.94, 4.286, 12.342], [10.497, 7.857, 14.846], [4.929, 4.057, 17.375], [8.739, 9.914, 14.073], [7.2, 4.622, 13.979]]}, "run_times": ["melt and quench of 2 cells with the learned potential PET-MAD, 64 runs (164 atoms): 3,076 to 6,267 s each on 4 vCPUs (AMD EPYC).", "r²SCAN relaxation, 128 runs (164 atoms): 103 to 547 s each on 16 vCPUs (AMD EPYC, Intel Xeon).", "HSE06 single point, 4 runs (164 atoms): 415 to 1,285 s each on 16 vCPUs (AMD EPYC, Intel Xeon)."]}